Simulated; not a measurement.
{"formula": "ZrNiAs", "space_group": "P6_3/mmc", "property": "orbital make-up of the electronic states", "method": {"name": "r²SCAN, with Löwdin's projections of the states", "program": "our DFT code", "known_error": "In our tests on 61 crystals, our DFT code and VASP agreed within 0.05 eV on a centre and 1 point on a share nine times in ten, but another choice of orbitals often changes a share by 10 to 60% of itself, and typically moves a centre by 0.1 eV, or by 0.3 for an early metal's d and 0.7 for a metal's p."}, "notes": ["Our DFT code projects the states on free atoms' orbitals, made orthogonal by Löwdin's method, and our own script averages over energy, so counts and shares are approximate.", "A shell's centre is the mean energy of the middle 80% of its filled states, over all its element's atoms, and its marks are the means around their 10% and 90% points. Its count includes its share of the bonds, so a formally empty shell has one too.", "Energies are from the Fermi level, and states are counted down to −12 eV, or −17 for Zr 4d, As 4s and As 4p. A shell may have gaps between its marks, so its centre is a mean and needn't be a level. Weight in a distant band can pull a mark far out, and the centre too.", "Densities of states are of both spins, and are converged to about 5%, except beside narrow peaks and in dips. Those at the Fermi level are averaged over about 0.1 eV, so beside a steep edge they take in its tail.", "The rest of the states lies in shells that aren't named, such as most elements' outer s, or in no orbital, as between the atoms. Most metals' empty p shells aren't projected on, so their neighbours' counts and shares take in part of that weight."], "structure": {"cell": {"a": 3.876, "c": 7.37}, "sites": [["Zr", "2a", 0, 0, 0], ["Ni", "2c", "1/3", "2/3", 0.25], ["As", "2d", "1/3", "2/3", 0.75]], "relaxed_in": "r²SCAN", "starting_structure": "a calculated one from the Alexandria database"}, "values": {"filled_shells": {"Zr 4d": {"electrons_per_atom": 3.2, "centre_eV": -2.62, "lower_mark_eV": -7.2, "upper_mark_eV": -0.4}, "Ni 3d": {"electrons_per_atom": 8.8, "centre_eV": -2.35, "lower_mark_eV": -4.3, "upper_mark_eV": -1.1}, "As 4s": {"electrons_per_atom": 1.5, "centre_eV": -12.44, "lower_mark_eV": -13.0, "upper_mark_eV": -10.2}, "As 4p": {"electrons_per_atom": 3.9, "centre_eV": -4.61, "lower_mark_eV": -6.4, "upper_mark_eV": -1.5}}, "states_at_the_fermi_level_per_eV_per_atom": 0.68, "mean_states_per_eV_per_atom_in_ranges_from_the_fermi_level": {"−1.5 to 0 eV": 0.72, "−0.3 to 0 eV": 0.54, "0 to 0.3 eV": 0.51, "0 to 1.5 eV": 0.36}, "shares_at_the_fermi_level_percent": {"Zr 4d": 56, "Ni 3d": 34, "As 4p": 4, "As 4s": 1, "the rest": 5}, "states_at_the_fermi_level_per_eV_per_atom_of_its_element": {"Zr 4d": 1.14, "Ni 3d": 0.69, "As 4s": 0.011, "As 4p": 0.089}}, "ground_state": {"method": "r²SCAN", "program": "our DFT code", "energy_above_hull_meV_per_atom": 1, "magnetic_order": "none"}, "notes_on_the_results": {"notes": ["Within 1.5 eV of the Fermi level the density of states, per eV and atom and averaged over about 0.1 eV, is highest (1.24) at −1.10 eV. Within 1.5 eV of the Fermi level it is lowest (0.18) at +0.80 eV."]}, "run_times": {"this_property": ["Our DFT code, r²SCAN single point with density of states (6 atoms, 605 k-points, 3,600-point k-mesh for the density of states): 49 s on 4 vCPUs (Intel Xeon)."]}}